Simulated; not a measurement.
{"formula": "ScHf2Rh2", "space_group": "Cmcm", "property": "plasma frequency and Fermi velocity", "method": {"name": "r²SCAN", "program": "The DFT code and BoltzTraP2 26.3.1", "known_error": "In our tests on 28 metals, its plasma frequencies missed the measured ones by 13% in the median and were mostly too high, most of all in the magnets Fe and FeSn, at 1.7 and 2.6 times the measured."}, "notes": ["BoltzTraP2 interpolated the bands from 567 irreducible k-points. The sums over the Fermi surface are at 300 K, without spin–orbit coupling. The plasma frequency is Drude's, unscreened. All electrons are taken to have one mean free path λ, which isn't calculated. Correlations that make electrons heavier are left out."], "structure": {"cell": {"a": 3.323, "b": 23.248, "c": 4.67}, "sites": [["Sc", "4c", 0, 0.1447, 0.25], ["Hf", "4c", 0, 0.762, 0.25], ["Hf", "4c", 0, 0.9511, 0.25], ["Rh", "4c", 0, 0.3577, 0.25], ["Rh", "4c", 0, 0.5455, 0.25]], "relaxed_in": "r²SCAN", "starting_structure": "a calculated one from the Alexandria database"}, "values": {"plasma_frequency_eV": 3.9, "rms_fermi_velocity_1e5_m_per_s": 4.1, "resistivity_times_mean_free_path_1e-16_ohm_m2": 14.5, "lowest_plasma_frequency_eV": 2.04, "highest_plasma_frequency_eV": 5.22, "resistivity_times_mean_free_path_along_best_axis_1e-16_ohm_m2": 7.87, "resistivity_times_mean_free_path_along_worst_axis_1e-16_ohm_m2": 47.4}, "ground_state": {"method": "r²SCAN", "program": "dft", "energy_above_hull_meV_per_atom": 57, "magnetic_order": "none"}, "notes_on_the_results": {"notes": ["The plasma frequency is 5.22 eV along a, 3.79 along c and 2.04 along b, with a root mean square of 3.90. On their own k-mesh, these sums have 0.62 states per eV and atom at the Fermi level.", "The resistivity times λ is 7.87 × 10⁻¹⁶ Ω m² along a, 16.9 along c and 47.4 along b, with a harmonic mean of 14.5."]}, "run_times": {"this_property": ["r²SCAN single point with band energies, 5 runs (10 atoms, 336 k-points): from 14 s (bands at 96 k-points) to 26 s (bands at 320 k-points) on 16 vCPUs (AMD EPYC), summing to 1.8 min.", "BoltzTraP2, band interpolation and Boltzmann transport, 3 runs (10 atoms, 9 bands): from 4 s (96 irreducible k-points) to 5 s (567 irreducible k-points) on 4 vCPUs (Intel Xeon), summing to 14 s.", "Together these used 29 vCPU-minutes."]}}